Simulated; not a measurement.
{"formula": "K2NaIrBr6", "space_group": "R-3", "property": "refractive index and optical absorption", "method": {"name": "r²SCAN+rVV10 by independent particles, moved to HSE06's gap, without excitons, local fields, phonons or spin–orbit coupling", "program": "dft", "known_error": "In our tests on 54 crystals with direct gaps over 1.2 eV, it missed the refractive index measured below the gap by 3% on average, while Abbe numbers were about a quarter too high, and absorption near the edge was often only half the measured."}, "notes": ["If p, d or f levels of Ir form a band edge, spin–orbit coupling mixes them, which can brighten a weak or forbidden transition, though not one that parity forbids.", "If this gap lies between the filled and the empty d levels of Ir, excitations within that shell can absorb light far below it.", "The onsets share the error of HSE06's gap. In our tests on nine compounds of Pd, Pt or Ir without moments, none an oxide, fluoride or chloride, HSE06 missed the measured gap by 0.3 eV on average, either way.", "Coordinates of k are in the reciprocal axes of the conventional cell.", "The remaining notes are on the crystal's structure and ground state.", "In our tests on compounds of Rh, Ir, Pd, Pt or Au with oxygen or a halogen, the gap in r²SCAN+rVV10 was typically 30 to 50% narrower than HSE06's, which may itself be too wide.", "With spin–orbit coupling a gap in r²SCAN+rVV10 is usually too narrow, so it needn't be nearer the real one than the gap without."], "caution": "Some of these results are doubtful; see the notes after them.", "structure": {"cell": {"a": 7.621, "c": 17.231}, "sites": [["K", "6c", 0, 0, 0.2517], ["Na", "3a", 0, 0, 0], ["Ir", "3b", 0, 0, 0.5], ["Br", "18f", 0.0339, 0.4417, 0.249]], "relaxed_in": "r²SCAN+rVV10", "starting_structure": "a calculated one from the Alexandria database"}, "values": {"refractive_index_at_long_wavelengths": 1.92, "electronic_permittivity": 3.7, "refractive_index_at_589_nm": 2.0, "refractive_index_at_589_nm_by_polarisation": {"across c": 1.99, "along c": 2.0}, "birefringence_at_long_wavelengths": 0.003, "birefringence_at_589_nm": 0.008, "abbe_number": 15, "onset_of_direct_absorption_at_1_per_μm_eV": 3.08, "onset_above_band_gap_eV": 0.2, "onset_of_direct_absorption_at_10_per_μm_eV": 4.36, "direct_absorption_at_589_nm_per_μm": 0, "efficiency_of_an_ideal_solar_cell_0.5_μm_thick_by_direct_absorption_percent": 3.8}, "ground_state": {"method": "r²SCAN+rVV10", "program": "dft", "energy_above_hull_meV_per_atom": 38, "magnetic_order": "none"}, "notes_on_the_results": {"notes": ["Every transition is moved up by 1.03 eV, which makes the least direct gap 2.87 eV, as in HSE06. That is also its band gap.", "The transition across r²SCAN+rVV10's least direct gap, at the zone-boundary point k = (0, 0.5, 1), is forbidden or nearly so: its Kane energy 2|p|²/m is under 0.01 eV. The first transition at that point whose mean Kane energy is 1 eV or more lies 2.42 eV higher.", "The polarisations' onsets lie close together: their spread, from where one reaches 1 per μm to where all do, is 0.01 eV.", "Up to 10 eV, the mean ε₂, smoothed by 0.1 eV, has peaks of 0.79 at 3.5 eV, 4.4 at 4.9 eV and 4.3 at 6.8 eV.", "Sunlight (AM1.5G) offers 2.6 mA/cm² above the band gap of 2.87 eV, of which a film 500 nm thick on a mirror, with no reflection at its front, absorbs 1.6. With only the radiative loss of a perfect absorber with that gap, a film's efficiency would be 3.8%.", "Spin–orbit coupling, which is left out, narrows the least direct gap by 0.14 eV, and may move the onsets by as much. The Abbe number would be lower, with the edge so near to blue light."]}, "run_times": {"this_property": ["HSE06 single point with band energies (10 atoms, 50 k-points, bands at 2 k-points): 18 s on 16 vCPUs (Intel Xeon).", "r²SCAN+rVV10 single point with independent-particle optics (10 atoms, 4×4×4 k-mesh, 100 bands, k·p interpolation between the k-points): 67 s on 4 vCPUs (Intel Xeon).", "r²SCAN+rVV10 single point with independent-particle optics (10 atoms, 4×4×4 k-mesh, 1 k-point for the optics, 24 empty bands): 34 s on 4 vCPUs (Intel Xeon).", "Together these used 12 vCPU-minutes."]}}